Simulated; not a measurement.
{"formula": "Sr2CoScO5", "space_group": "P2_1", "property": "altermagnetism and spin splitting", "method": {"name": "r²SCAN+U (U = 2.3 eV on Co)", "program": "dft", "known_error": "Its classing of a given order agreed with a second analysis for all 137 antiferromagnets in our tests, so it is as sure as the calculated order and structure."}, "notes": ["The remaining notes are on the crystal's structure and ground state.", "In our tests on oxides, the gap in r²SCAN with a U missed measured ones by 0.5 eV on average, and was about as often too wide as too narrow.", "r²SCAN+U can choose the wrong magnetic order, or give one to a crystal that really has none.", "With a U, an order of the d orbitals can distort a crystal far more than it really does."], "values": {"is_altermagnet": false, "largest_spin_moment_within_a_sphere_μB": 2.72, "best_other_order_less_best_altermagnet_meV_per_magnetic_atom": -94}, "structure": {"cell": {"a": 3.307, "b": 10.455, "c": 7.16, "beta": 103.15}, "sites": [["Sr", "2a", 0.1028, 0, 0.2191], ["Sr", "2a", 0.1411, 0.3681, 0.2814], ["Co", "2a", 0.4456, 0.2327, 0.9212], ["Sc", "2a", 0.218, 0.6587, 0.4202], ["O", "2a", 0.0509, 0.6444, 0.0983], ["O", "2a", 0.2837, 0.0287, 0.5736], ["O", "2a", 0.3148, 0.2898, 0.6422], ["O", "2a", 0.3584, 0.6794, 0.7076], ["O", "2a", 0.4869, 0.8918, 0.991]], "relaxed_in": "r²SCAN+U (U = 2.3 eV on Co)", "starting_structure": "a calculated one from the Alexandria database"}, "ground_state": {"method": "r²SCAN+U", "program": "dft", "energy_above_hull_meV_per_atom": 76, "magnetic_order": "antiferromagnetic"}, "notes_on_the_results": {"notes": ["In the calculated order, spins are opposed in all of the Co–Co pairs at 3.31 Å. The real crystal's pattern can be another.", "It isn't an altermagnet, since a translation takes one spin's atoms to the other's, which makes the two spins' bands the same at every k-point. Of the orders that were searched, the best altermagnet lies 94 meV per Co higher. That compares the best order of each sort on the structure and k-points of the search's rougher runs, and so leaves out what each gains by relaxing.", "The remaining notes are on the crystal's structure and ground state.", "The crystal's relaxation began in space group Cmc2_1 with 18 atoms in the primitive cell, and didn't keep that symmetry."]}}